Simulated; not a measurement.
{"formula": "CaY3", "space_group": "P4/mmm", "property": "magnetic ground state among collinear orders", "method": {"name": "r²SCAN", "program": "dft", "known_error": "On metals with no moment on V to Ni or in an f shell in our tests, it told rightly whether a magnet has a net moment or is an antiferromagnet in 4 of 7, gave moments to 7 of 18 that have no magnetic order, and made weak magnets' moments several times too large. Its competing phases and elements may have used any of our builds. Put on one zero, their energies agreed within 0.13 meV per atom in nine of ten, but about one magnetic run in fifty ended in another state."}, "notes": ["The moments are spins alone, and a site's is that within a sphere whose radius is about 0.4 of its atom's shortest bond.", "A label such as Y1 counts that element's sites, in the structure's order."], "caution": "Some of these results are doubtful; see the notes after them.", "values": {"magnetic_order": "antiferromagnetic", "kind_of_order_is_decided_in_this_method": true, "net_moment_μB_per_formula_unit": 0.0, "site_moments_μB": {"Y1": [0.13, -0.13], "Y2": [0.06, -0.06]}, "list_of_orders": [{"order": "the ground state's order", "energy_meV_per_magnetic_atom": -14.5}, {"order": "parallel spins", "energy_meV_per_magnetic_atom": 0}, {"order": "no moments", "energy_meV_per_magnetic_atom": 3.5}]}, "structure": {"cell": {"a": 3.69, "c": 10.43}, "sites": [["Ca", "1a", 0, 0, 0], ["Y", "1b", 0, 0, 0.5], ["Y", "2h", 0.5, 0.5, 0.268]], "relaxed_in": "r²SCAN", "starting_structure": "a calculated one from the Alexandria database"}, "ground_state": {"method": "r²SCAN", "program": "dft", "energy_above_hull_meV_per_atom": 112}, "notes_on_the_results": {"notes": ["By their coarse meshes of k-points, the list's energies can be several meV off.", "Another structure of this formula, one from Alexandria in space group P-6m2, lies 72 meV per atom below the crystal.", "Spins are opposed in half of the Y1–Y1 pairs at 3.69 Å and in all at 5.22 Å. The spins form alternating (101) layers, 3.5 Å apart. DFT often gives a metal weak moments that the real one lacks, so this one's may not be real.", "This is the lowest state found from seven collinear starts. The list's distances and energies, per magnetic atom, are from rougher runs with fewer k-points, on the structure relaxed from parallel spins. With the two compared states relaxed and with the full k-points, this state lies 16.3 meV per magnetic atom below parallel spins. Most of the moment lies outside the spheres of the atoms that count as magnetic, so these energies aren't couplings between those atoms' spins. The atoms that count as magnetic here are 1/3 of the Y.", "In its magnetic order, a distortion shifts atoms by up to 0.01 Å, which is averaged out in the structure that is given."]}}